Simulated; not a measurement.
{"material": "amorphous SiO₂/largely crystalline HfO₂ with an oxide layer of 75% Ce and 25% Al", "family": "dipole layers between amorphous silica and largely crystalline hafnia", "design": {"dopant": "Al", "codopant": "Ce", "share": 75}, "added_cations_1e14_per_cm2": {"Al": 1.81, "Ce": 5.44}, "method": "Learned potentials made this structure. NEP89 quenched the two films, and PET-MAD relaxed them, and then, with every mass set to 25 u, melted the middle of the stack at 5000 K, held it at 3200 K for 4.5 ps, cooled it to 1400 K in 9 ps and then to 100 K, and relaxed it. r²SCAN at 500 eV (PAW, Γ point, dipole correction) then relaxed it for up to 12 steps, towards 0.12 eV/Å. Atoms tagged 0 stayed where the potentials put them, and those tagged 2 moved as one body. The undoped stacks' and crystalline oxides' values were calculated beforehand in the DFT code, with the same PAW files. A threshold shift is the vacuum step of a blank, which is the same stack with a layer of HfO₂, less this stack's.", "check_against_measurements": "This method missed its check: for six elements, differences between mean shifts were 0.32 V off, where 0.25 was allowed and predicting no change gives 0.44. That supports a large change's direction, and not its size. The other quantities are unchecked. Measured with Al alone, in other stacks: +40 mV for each 10¹⁴/cm² (Suarez-Segovia et al., IEEE Electron Device Letters), and +0.12 V for 0.56 nm of its oxide (Zheng et al., IEEE Transactions on Electron Devices, 2022). No measured shift was compared for Ce.", "limits": "There is no silicon channel, gate metal or fixed charge, and the layer was put at the interface by hand. The potentials have no explicit long-range electrostatics. PET-MAD's energies favour large dipoles more than r²SCAN's do, so it probably exaggerates differences between layers. The slab's free faces can set its gap. The melt's height is fixed by an assumed volume for each oxide, which the added thickness mostly repeats.", "note": "This is one small glass. Its step scatters from glass to glass by 0.6 to 1.2 V, depending on the layer, so only the mean of many is a prediction. A state's shares are as the DFT code divides it among the atoms, and another division would give other shares.", "zero_of_the_shifts": "The blank only adds HfO₂ to HfO₂, which should shift nothing, yet its vacuum step lies 0.26 ± 0.05 V from that of the stack with no layer, for an unknown cause. So the zero of these shifts is unsure by about that much, and those from the blank were mostly more negative than the measured ones.", "threshold_shift_of_all_cells_V": {"mean": -0.369, "standard_error": 0.062, "cells": 121, "mean_from_the_stack_with_no_layer": -0.102}, "left_out_of_the_mean_because": "the gap was under 0.2 eV", "r2SCAN": {"vacuum_step_hafnia_less_silica_eV": 0.823, "slab_gap_eV": 0.036, "highest_filled_state_shares": {"Si": 0.0, "O": 0.96, "Hf": 0.04, "Al": 0.0, "Ce": 0.0}, "lowest_empty_state_shares": {"Si": 0.0, "O": 0.03, "Hf": 0.0, "Al": 0.0, "Ce": 0.96}, "threshold_shift_V": -2.424, "largest_force_left_eV_per_angstrom": 0.092, "dopants": {"Al": {"effective_coordination_number": 4.29, "oxygen_bond_angstrom": 1.791, "share_of_its_oxygens_on_Si": 0.22, "share_of_its_oxygens_on_Hf": 0.56}, "Ce": {"effective_coordination_number": 4.36, "oxygen_bond_angstrom": 2.175, "share_of_its_oxygens_on_Si": 0.69, "share_of_its_oxygens_on_Hf": 0.31}}, "Si_O_Si_bridges": 38, "oxygens_on_one_Si": 20, "O_O_bonds": 0}, "structure_from_the_learned_potentials": {"cell_angstrom": [10.5, 10.5, 29.0], "elements": "Si Si Si Si O Si O O O O O O O O Si O Si O O O O Si Si O Si O Si Si O Si O Si O O Si O O Si Si O Si O O O Si O Si O O O O O O O O Si O O O Si O O O O O O Si O O O Si O O O O Hf Hf Hf O O Hf O Hf O Hf O O Hf O O Hf Hf O O Hf Hf O O Hf Hf O O O O Hf O O Hf O Hf O O Hf O O O O O O O Hf O O O O Hf Hf O O O O O Hf Hf O O O O O O O O Hf Hf Al Ce O Ce O O O O O O O O Ce O O O Ce O Ce Al O Ce O", "tags": "10110101010010101001100110010000001010010001110011011111001011010101111012222222211112211112212111111122111221212121221211121121221112221212222211111111111111111111111", "positions_angstrom": [[10.307, 2.814, 11.922], [0.029, 0.477, 6.136], [5.025, 1.09, 10.92], [1.458, 1.182, 9.894], [0.359, 4.674, 5.497], [7.702, 2.463, 10.992], [9.82, 3.483, 7.519], [6.621, 1.304, 10.843], [0.684, 6.24, 7.707], [10.056, 9.415, 12.083], [0.181, 1.954, 5.485], [3.672, 9.9, 7.788], [10.446, 7.71, 9.829], [10.15, 7.222, 5.508], [4.335, 3.872, 9.415], [7.643, 7.976, 5.586], [10.354, 6.285, 9.098], [6.54, 6.491, 7.384], [8.519, 3.264, 5.216], [2.375, 0.605, 11.069], [5.238, 7.021, 12.086], [5.299, 6.483, 8.396], [2.772, 0.63, 7.187], [9.704, 4.308, 12.127], [8.597, 9.221, 11.405], [7.267, 3.893, 7.438], [9.726, 9.904, 8.657], [2.015, 5.183, 10.925], [4.418, 3.445, 7.887], [9.18, 8.419, 6.012], [9.658, 9.838, 5.337], [4.358, 3.107, 6.317], [4.987, 6.878, 5.305], [2.139, 1.494, 8.415], [6.621, 3.812, 13.381], [1.559, 10.446, 6.345], [4.819, 10.295, 10.032], [0.732, 6.16, 6.077], [6.57, 6.749, 5.796], [5.25, 7.932, 9.1], [3.713, 6.039, 5.968], [9.44, 8.628, 7.632], [3.912, 6.239, 7.572], [2.965, 4.561, 9.772], [4.115, 9.151, 9.154], [2.921, 1.271, 17.646], [8.556, 4.02, 8.393], [9.779, 0.637, 7.581], [4.65, 0.759, 12.526], [5.031, 3.6, 13.454], [2.232, 6.563, 5.575], [7.204, 5.324, 13.557], [5.434, 5.198, 9.471], [0.828, 6.833, 13.464], [8.252, 3.085, 9.63], [3.846, 10.139, 13.568], [7.074, 5.351, 5.145], [8.817, 5.601, 8.716], [6.904, 3.696, 11.711], [9.993, 3.36, 5.908], [0.598, 5.297, 10.154], [4.483, 2.576, 10.411], [3.708, 4.437, 5.62], [0.564, 10.31, 9.521], [3.584, 1.677, 6.228], [2.577, 6.594, 11.484], [7.146, 3.866, 5.814], [4.959, 9.731, 14.641], [2.791, 8.51, 9.722], [8.582, 9.8, 9.843], [2.099, 8.22, 17.63], [5.812, 2.971, 5.583], [5.077, 4.236, 18.13], [0.784, 6.663, 23.802], [7.788, 6.662, 23.795], [4.287, 0.044, 22.324], [6.037, 2.708, 23.425], [7.787, 0.045, 22.326], [6.037, 4.179, 22.032], [9.539, 6.707, 21.839], [9.536, 2.708, 23.431], [7.87, 10.342, 20.18], [1.772, 0.173, 16.205], [2.748, 3.475, 15.306], [3.545, 3.192, 17.244], [6.038, 6.706, 21.839], [9.538, 4.179, 22.041], [5.414, 8.923, 16.763], [7.144, 9.194, 15.611], [9.708, 7.913, 19.468], [9.706, 9.768, 19.404], [7.788, 5.293, 22.322], [7.783, 3.856, 23.852], [1.222, 9.568, 17.929], [0.787, 5.295, 22.327], [8.952, 5.39, 16.589], [2.545, 5.003, 17.405], [9.86, 5.6, 18.17], [2.473, 5.437, 19.422], [2.498, 1.291, 19.678], [1.275, 7.287, 16.582], [8.946, 1.867, 11.801], [2.534, 1.459, 21.842], [2.536, 9.432, 22.041], [9.721, 2.45, 15.037], [5.216, 2.435, 16.25], [8.863, 0.556, 14.907], [0.785, 0.046, 22.328], [6.039, 1.456, 21.842], [6.043, 5.855, 19.117], [2.533, 6.71, 21.844], [9.03, 7.125, 15.466], [4.287, 5.294, 22.323], [10.218, 4.632, 15.018], [4.289, 6.66, 23.797], [5.802, 10.411, 17.866], [9.536, 9.43, 22.036], [4.288, 3.853, 23.85], [4.218, 0.39, 20.158], [6.038, 9.428, 22.035], [6.672, 3.244, 17.266], [0.527, 9.547, 15.221], [7.824, 5.628, 20.088], [0.786, 1.413, 23.802], [0.804, 0.321, 20.172], [9.223, 9.17, 15.884], [2.537, 2.707, 23.428], [4.33, 5.52, 20.191], [7.785, 9.104, 23.852], [0.784, 9.105, 23.853], [3.327, 8.939, 16.736], [7.499, 2.676, 14.107], [6.183, 0.701, 19.629], [2.536, 7.958, 23.429], [4.288, 9.102, 23.851], [0.787, 3.856, 23.855], [7.482, 9.842, 12.401], [7.787, 1.413, 23.801], [2.674, 3.224, 19.273], [4.286, 1.411, 23.796], [2.537, 4.18, 22.038], [9.536, 1.459, 21.845], [6.037, 7.956, 23.425], [9.536, 7.957, 23.425], [9.575, 6.215, 19.856], [3.029, 2.727, 13.399], [3.55, 6.402, 14.358], [1.382, 8.779, 11.245], [2.058, 4.192, 12.196], [5.727, 7.5, 18.079], [8.306, 7.583, 11.526], [8.576, 3.289, 16.501], [3.249, 8.864, 12.792], [0.483, 2.326, 13.32], [2.782, 0.577, 14.344], [7.113, 5.277, 17.33], [6.781, 6.122, 11.348], [0.597, 2.427, 10.507], [6.875, 2.353, 18.968], [2.567, 7.364, 18.878], [1.907, 5.714, 15.38], [0.599, 1.752, 16.175], [6.905, 0.366, 14.144], [3.658, 7.11, 12.803], [0.682, 5.419, 20.265], [9.522, 6.16, 13.365], [9.05, 10.016, 17.59]]}, "structure_after_r2SCAN": {"cell_angstrom": [10.5, 10.5, 29.0], "elements": "Si Si Si Si O Si O O O O O O O O Si O Si O O O O Si Si O Si O Si Si O Si O Si O O Si O O Si Si O Si O O O Si O Si O O O O O O O O Si O O O Si O O O O O O Si O O O Si O O O O Hf Hf Hf O O Hf O Hf O Hf O O Hf O O Hf Hf O O Hf Hf O O Hf Hf O O O O Hf O O Hf O Hf O O Hf O O O O O O O Hf O O O O Hf Hf O O O O O Hf Hf O O O O O O O O Hf Hf Al Ce O Ce O O O O O O O O Ce O O O Ce O Ce Al O Ce O", "tags": "10110101010010101001100110010000001010010001110011011111001011010101111012222222211112211112212111111122111221212121221211121121221112221212222211111111111111111111111", "positions_angstrom": [[10.354, 2.775, 11.917], [0.029, 0.477, 6.136], [5.061, 1.108, 10.916], [1.461, 1.151, 9.885], [0.359, 4.674, 5.497], [7.754, 2.466, 10.995], [9.82, 3.483, 7.519], [6.652, 1.327, 10.849], [0.684, 6.24, 7.707], [10.024, 9.408, 12.082], [0.181, 1.954, 5.485], [3.672, 9.9, 7.788], [10.448, 7.711, 9.832], [10.15, 7.222, 5.508], [4.346, 3.877, 9.41], [7.643, 7.976, 5.586], [10.356, 6.288, 9.099], [6.54, 6.491, 7.384], [8.519, 3.264, 5.216], [2.361, 0.552, 11.061], [5.222, 7.129, 12.085], [5.299, 6.483, 8.396], [2.772, 0.63, 7.187], [9.737, 4.262, 12.102], [8.584, 9.187, 11.374], [7.267, 3.893, 7.438], [9.726, 9.904, 8.657], [2.04, 5.203, 10.915], [4.418, 3.445, 7.887], [9.18, 8.419, 6.012], [9.658, 9.838, 5.337], [4.358, 3.107, 6.317], [4.987, 6.878, 5.305], [2.139, 1.494, 8.415], [6.68, 3.837, 13.366], [1.559, 10.446, 6.345], [4.845, 10.314, 10.024], [0.732, 6.16, 6.077], [6.57, 6.749, 5.796], [5.25, 7.941, 9.087], [3.713, 6.039, 5.968], [9.44, 8.628, 7.632], [3.912, 6.239, 7.572], [2.979, 4.578, 9.754], [4.12, 9.164, 9.164], [3.098, 1.362, 17.605], [8.556, 4.02, 8.393], [9.779, 0.637, 7.581], [4.666, 0.797, 12.503], [5.083, 3.683, 13.379], [2.232, 6.563, 5.575], [7.253, 5.365, 13.526], [5.445, 5.208, 9.482], [0.902, 6.945, 13.382], [8.284, 3.057, 9.614], [3.932, 10.175, 13.574], [7.074, 5.351, 5.145], [8.817, 5.601, 8.716], [6.983, 3.72, 11.697], [9.993, 3.36, 5.908], [0.614, 5.315, 10.161], [4.504, 2.587, 10.405], [3.708, 4.437, 5.62], [0.563, 10.291, 9.513], [3.584, 1.677, 6.228], [2.616, 6.608, 11.462], [7.146, 3.866, 5.814], [5.098, 9.739, 14.579], [2.801, 8.527, 9.745], [8.573, 9.792, 9.826], [2.341, 8.307, 17.668], [5.812, 2.971, 5.583], [5.249, 4.352, 18.071], [1.072, 6.688, 23.757], [8.076, 6.688, 23.75], [4.575, 0.069, 22.279], [6.324, 2.734, 23.38], [8.075, 0.071, 22.281], [6.325, 4.204, 21.987], [9.827, 6.732, 21.794], [9.824, 2.733, 23.386], [8.147, 10.384, 20.117], [1.931, 0.253, 16.246], [2.821, 3.561, 15.304], [3.708, 3.29, 17.241], [6.326, 6.732, 21.794], [9.826, 4.204, 21.995], [5.619, 8.975, 16.777], [7.315, 9.213, 15.54], [10.069, 7.953, 19.455], [9.994, 9.799, 19.386], [8.075, 5.319, 22.276], [8.071, 3.881, 23.807], [1.464, 9.655, 17.957], [1.075, 5.321, 22.282], [9.116, 5.41, 16.576], [2.714, 5.105, 17.409], [10.098, 5.664, 18.095], [2.754, 5.507, 19.453], [2.768, 1.354, 19.674], [1.448, 7.42, 16.63], [8.983, 1.83, 11.8], [2.822, 1.484, 21.797], [2.824, 9.457, 21.996], [9.853, 2.468, 15.054], [5.347, 2.525, 16.212], [8.994, 0.583, 14.856], [1.073, 0.071, 22.282], [6.327, 1.481, 21.796], [6.312, 5.944, 19.145], [2.821, 6.735, 21.798], [9.228, 7.121, 15.397], [4.575, 5.32, 22.278], [10.342, 4.638, 14.943], [4.576, 6.686, 23.752], [6.071, 10.486, 17.808], [9.824, 9.456, 21.99], [4.576, 3.879, 23.805], [4.486, 0.434, 20.1], [6.326, 9.453, 21.99], [6.797, 3.32, 17.251], [0.71, 9.63, 15.204], [8.12, 5.688, 20.044], [1.074, 1.438, 23.757], [1.083, 0.376, 20.139], [9.414, 9.178, 15.826], [2.825, 2.733, 23.382], [4.621, 5.562, 20.177], [8.073, 9.13, 23.807], [1.072, 9.131, 23.808], [3.546, 9.008, 16.742], [7.54, 2.698, 14.093], [6.451, 0.753, 19.613], [2.824, 7.983, 23.384], [4.575, 9.128, 23.806], [1.075, 3.881, 23.81], [7.43, 9.779, 12.33], [8.075, 1.438, 23.756], [2.959, 3.299, 19.256], [4.574, 1.437, 23.751], [2.825, 4.206, 21.993], [9.824, 1.484, 21.8], [6.325, 7.982, 23.38], [9.824, 7.982, 23.38], [9.862, 6.262, 19.826], [3.079, 2.79, 13.437], [3.588, 6.371, 14.326], [1.383, 8.794, 11.277], [2.074, 4.195, 12.168], [5.976, 7.585, 18.089], [8.336, 7.535, 11.47], [8.712, 3.322, 16.474], [3.247, 8.914, 12.84], [0.566, 2.302, 13.297], [2.932, 0.648, 14.389], [7.316, 5.346, 17.34], [6.736, 6.157, 11.404], [0.622, 2.406, 10.494], [7.044, 2.441, 18.946], [2.844, 7.431, 18.882], [1.97, 5.803, 15.472], [0.728, 1.818, 16.19], [7.039, 0.363, 14.124], [3.637, 7.156, 12.814], [0.942, 5.436, 20.211], [9.648, 6.126, 13.328], [9.294, 9.948, 17.545]]}, "run_times": ["melt and quench of 2 cells with the learned potential PET-MAD, 64 runs (167 atoms): 2,063 to 5,557 s each on 4 vCPUs (AMD EPYC, Intel Xeon).", "r²SCAN relaxation, 128 runs (167 atoms): 404 to 10,695 s each on 16 vCPUs (AMD EPYC, Intel Xeon).", "HSE06 single point, 3 runs (167 atoms): 471 to 1,102 s each on 16 vCPUs (AMD EPYC, Intel Xeon)."]}